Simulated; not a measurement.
{"formula": "CaCeF6", "space_group": "Fm-3m", "property": "electric field gradients and quadrupole couplings", "method": {"name": "r²SCAN", "program": "dft", "known_error": "In our tests on 74 crystals, 83 quadrupole couplings of various elements lay typically 10% from the measured ones, and within 25% four times in five, though small ones can be far off."}, "notes": ["The gradients are for atoms at rest. Vzz is the tensor's principal value of largest size.", "Spin–orbit coupling is left out, which can move the gradients at and beside Ce. In our tests it moved some heavy elements' by next to nothing, and Bi's in Bi₂Se₃ by over half.", "The remaining notes are on the crystal's structure and ground state.", "The gap of a halide in r²SCAN is typically 25 to 35% too narrow, by our tests."], "structure": {"cell": {"a": 8.839}, "sites": [["Ca", "4a", 0, 0, 0], ["Ce", "4b", 0.5, 0.5, 0.5], ["F", "24e", 0.255, 0, 0]], "relaxed_in": "r²SCAN", "starting_structure": "a calculated one, made by putting other elements into a structure from the Materials Project or the Crystallography Open Database and relaxing it with the learned potential PET-OMat"}, "values": {"sites": {"Ca": {"Vzz_1e21_V_per_m2": 0.0}, "Ce": {"Vzz_1e21_V_per_m2": 0.0}, "F": {"Vzz_1e21_V_per_m2": 3.94, "asymmetry": 0.0, "Vzz_axis": "along ⟨100⟩ (along its bonds to Ca and Ce)"}}}, "ground_state": {"method": "r²SCAN", "program": "dft", "energy_above_hull_meV_per_atom": 49, "magnetic_order": "none"}, "notes_on_the_results": {"notes": ["Among the atoms of F, Vzz lies along 3 different directions.", "By Löwdin's projections, F's p orbital along the axis of Vzz holds 1.79 electrons, and the two across it 1.88 each on average. These counts move charge from anions to cations, so they compare only between sites with like neighbours, and to about 0.03 electron. In our tests an imbalance of under 0.2 electron followed the gradient poorly."]}, "run_times": {"this_property": ["r²SCAN single point with electric field gradients (8 atoms, 6×6×6 k-mesh): 18 s on 4 vCPUs (Intel Xeon).", "r²SCAN single point (8 atoms, 6×6×6 k-mesh): 11 s on 4 vCPUs (Intel Xeon).", "Together these used 1.9 vCPU-minutes."]}}